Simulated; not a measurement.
{"formula": "TlCeP2S7", "space_group": "P2_1/c", "property": "orbital make-up of the electronic states", "method": {"name": "r²SCAN+rVV10, with Löwdin's projections of the states", "program": "our DFT code", "known_error": "In our tests on 61 crystals, our DFT code and VASP agreed within 0.05 eV on a centre and 1 point on a share nine times in ten, but another choice of orbitals often changes a share by 10 to 60% of itself, and typically moves a centre by 0.1 eV, or by 0.3 for an early metal's d and 0.7 for a metal's p."}, "notes": ["Our DFT code projects the states on free atoms' orbitals, made orthogonal by Löwdin's method, and our own script averages over energy, so counts and shares are approximate.", "A shell's centre is the mean energy of the middle 80% of its filled states, over all its element's atoms, and its marks are the means around their 10% and 90% points. Its count includes its share of the bonds, so a formally empty shell has one too.", "Energies are from the valence-band top, and states are counted down to −12 eV, or −17 for Tl 6s, Tl 6p, Ce 5d, P 3p and S 3p. A shell may have gaps between its marks, so its centre is a mean and needn't be a level. Weight in a distant band can pull a mark far out, and the centre too.", "The shares of the highest filled and the lowest empty state are means over any states that are degenerate with them. Those within 0.3 eV can differ, since a flatter band nearby can outweigh that state.", "The rest of the states lies in shells that aren't named, such as most elements' outer s, or in no orbital, as between the atoms. Most metals' empty p shells aren't projected on, so their neighbours' counts and shares take in part of that weight.", "The d shell of Ce is wide enough to take in part of the neighbours' states, so its weight in the filled states can be too high.", "These states are calculated without spin–orbit coupling, which would split Ce 4f and Tl 6p.", "The remaining notes are on the crystal's structure and ground state.", "r²SCAN leaves the 4f electron of trivalent Ce at the Fermi level, which can make an insulator a metal. A partly filled 4f shell has several states in r²SCAN, and a calculation can end in one that is up to 0.1 eV per atom above the lowest.", "r²SCAN+rVV10 can choose the wrong magnetic order, or give one to a crystal that really has none."], "caution": "The crystal's structure or ground state is in some doubt; see the notes after the results.", "values": {"filled_shells": {"Tl 6s": {"electrons_per_atom": 2.0, "centre_eV": -4.92, "lower_mark_eV": -6.8, "upper_mark_eV": -1.9}, "Tl 6p": {"electrons_per_atom": 0.8, "centre_eV": null, "lower_mark_eV": null, "upper_mark_eV": -2.2}, "Ce 5d": {"electrons_per_atom": 1.7, "centre_eV": null, "lower_mark_eV": null, "upper_mark_eV": -2.1}, "Ce 4f": {"electrons_per_atom": 1.2, "centre_eV": -0.24, "lower_mark_eV": -2.4, "upper_mark_eV": 0.0}, "P 3p": {"electrons_per_atom": 2.8, "centre_eV": null, "lower_mark_eV": null, "upper_mark_eV": -5.0}, "S 3p": {"electrons_per_atom": 4.5, "centre_eV": -3.5, "lower_mark_eV": -7.0, "upper_mark_eV": -1.8}}, "shares_within_0.3_eV_of_the_valence_band_top_percent": {"Ce 4f": 97, "S 3p": 2, "the rest": 1}, "shares_within_0.3_eV_of_the_conduction_band_bottom_percent": {"Ce 4f": 94, "S 3p": 2, "Ce 5d": 1, "the rest": 2}, "shares_of_the_highest_filled_state_percent": {"Ce 4f": 96, "S 3p": 2, "the rest": 1}, "shares_of_the_lowest_empty_state_percent": {"Ce 4f": 87, "S 3p": 4, "Ce 5d": 2, "Tl 6p": 1, "P 3p": 1, "the rest": 4}, "other_spins_edge_below_the_valence_band_top_eV": 1.3, "other_spins_edge_above_the_conduction_band_bottom_eV": 0.46, "top_and_bottom_have_opposite_spins": false}, "structure": {"cell": {"a": 9.665, "b": 12.256, "c": 9.06, "beta": 90.39}, "sites": [["Tl", "4e", 0.104, 0.19, 0.1265], ["Ce", "4e", 0.3552, 0.6433, 0.6097], ["P", "4e", 0.2212, 0.5983, 0.9777], ["P", "4e", 0.3106, 0.0384, 0.8008], ["S", "4e", 0.1213, 0.7041, 0.1104], ["S", "4e", 0.1255, 0.5541, 0.79], ["S", "4e", 0.1585, 0.5223, 0.4284], ["S", "4e", 0.2457, 0.0577, 0.5778], ["S", "4e", 0.3491, 0.1961, 0.8543], ["S", "4e", 0.4101, 0.6626, 0.932], ["S", "4e", 0.4787, 0.5603, 0.3178]], "relaxed_in": "r²SCAN+rVV10", "starting_structure": "a calculated one from the Materials Project"}, "ground_state": {"method": "r²SCAN+rVV10", "program": "our DFT code", "energy_above_hull_meV_per_atom": 0, "magnetic_order": "ferromagnetic", "kind_of_order_is_decided_in_this_method": false}, "notes_on_the_results": {"notes": ["Part of Tl 6p lies far down, among the s bands, which pull its lower mark down to −13.1 eV, and can pull its centre too, which comes out at −4.97 eV, so neither is given as a value.", "Part of Ce 5d lies far down, among the s bands, which pull its lower mark down to −12.2 eV, and can pull its centre too, which comes out at −4.29 eV, so neither is given as a value.", "Part of P 3p lies far down, among the s bands, which pull its lower mark down to −14.1 eV, and can pull its centre too, which comes out at −8.71 eV, so neither is given as a value.", "The remaining notes are on the crystal's structure and ground state.", "The magnetic order is undecided, since the lowest states are too close to rank with confidence.", "Beside the open 4f shell of trivalent Ce, the gap in r²SCAN+rVV10 usually opens at the 4f levels, and one of this size was typically a third of HSE06's in our tests."]}, "run_times": {"this_property": ["Our DFT code, r²SCAN+rVV10 single point with density of states, with its SCF unconverged (44 atoms, 36 k-points, 180-point k-mesh for the density of states, spin-polarised): 10 min on 16 vCPUs (AMD EPYC).", "Our DFT code, r²SCAN+rVV10 single point with density of states (44 atoms, 36 k-points, 180-point k-mesh for the density of states, spin-polarised): 15 min on 32 vCPUs (AMD EPYC).", "Together these used 11 vCPU-hours."]}}